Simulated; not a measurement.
{"formula": "AgHf2TeO8", "space_group": "Cmmm", "property": "altermagnetism and spin splitting", "method": {"name": "r²SCAN", "program": "dft", "known_error": "Its classing of a given order agreed with a second analysis for all 137 antiferromagnets in our tests, so it is as sure as the calculated order and structure."}, "notes": ["These values belong to the calculated collinear order, which may well not be the real one, and another order would have others.", "In the calculated order, spins are opposed in half of the Ag–Ag pairs at 4.73 Å and in all at 6.62 Å. The real crystal's pattern can be another.", "The values leave out spin–orbit coupling.", "The remaining notes are on the crystal's structure and ground state.", "r²SCAN can choose the wrong magnetic order, or give one to a crystal that really has none."], "caution": "The crystal's structure or ground state is in some doubt; see the notes after the results.", "structure": {"cell": {"a": 6.658, "b": 6.714, "c": 6.624}, "sites": [["Ag", "2a", 0, 0, 0], ["Hf", "4l", 0, 0.5, 0.2456], ["Te", "2d", 0, 0, 0.5], ["O", "4g", 0.3137, 0, 0], ["O", "4h", 0.292, 0, 0.5], ["O", "8n", 0, 0.1966, 0.2912]], "relaxed_in": "r²SCAN", "starting_structure": "a calculated one from the Alexandria database"}, "values": {"is_altermagnet": false, "largest_spin_moment_within_a_sphere_μB": 0.44}, "ground_state": {"method": "r²SCAN", "program": "dft", "energy_above_hull_meV_per_atom": 36, "magnetic_order": "antiferromagnetic"}, "notes_on_the_results": {"notes": ["It isn't an altermagnet, since a translation takes one spin's atoms to the other's, which makes the two spins' bands the same at every k-point. None of the orders that were searched is one.", "The remaining notes are on the crystal's structure and ground state.", "Without a U, the gap in r²SCAN of a compound with moments on an open d shell can be several times too narrow."]}}